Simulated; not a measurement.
{"material": "amorphous W₆₄Ta₂₄Cu₁₂", "nominal_atomic_percent": {"Cu": 12.0, "Ta": 24.0, "W": 64.0}, "how_its_cells_were_made": "The learned potential PET-MAD-S 1.6 cooled 6 melts of about 100 atoms (starting temperature 3000 to 3400 K) at 24 to 210 K/ps, with its pressure corrected to DFT's, to 45% of their starting temperature, and then to 300 K in a few ps. VASP, in r²SCAN at one k-point, without spin, then relaxed each glass's atoms and volume at 0 K. So fast a quench leaves more disorder than a real glass has, and the composition may really crystallise or unmix.", "cell": "Number 4 of 5. One cell's values scatter about the glass's.", "atoms_in_the_cell": {"Cu": 12, "Ta": 24, "W": 64}, "structure": {"method": "A learned potential's quench, relaxed in r²SCAN by VASP.", "cubic_cell_side_angstrom": 11.797, "positions_angstrom": {"Cu": [[2.44, 9.08, 9.5], [11.78, 6.87, 2.35], [5.07, 5.64, 2.82], [9.06, 9.08, 10.16], [9.32, 2.0, 6.44], [7.11, 1.3, 5.48], [8.59, 2.63, 2.13], [9.58, 3.53, 4.07], [6.45, 2.54, 0.88], [11.39, 2.67, 2.91], [3.72, 5.89, 7.38], [6.9, 4.21, 2.83]], "Ta": [[5.35, 4.84, 0.13], [10.3, 10.13, 4.83], [7.51, 3.8, 5.63], [10.8, 7.25, 5.54], [4.68, 1.9, 7.18], [9.96, 5.07, 1.8], [10.11, 9.02, 7.72], [1.9, 1.57, 8.45], [1.92, 8.15, 0.26], [0.51, 0.18, 3.54], [2.37, 11.39, 10.71], [7.59, 10.62, 3.87], [3.94, 3.32, 1.97], [5.12, 10.28, 2.65], [10.32, 8.24, 0.67], [4.69, 0.64, 0.6], [7.48, 9.41, 1.1], [5.44, 9.23, 5.71], [8.11, 8.35, 5.65], [7.0, 11.28, 10.44], [8.37, 6.26, 7.37], [3.88, 4.16, 9.26], [6.74, 8.16, 10.55], [1.03, 5.44, 6.75]], "W": [[2.98, 10.9, 7.38], [4.84, 3.11, 4.65], [10.52, 1.38, 1.01], [2.37, 1.04, 5.58], [6.54, 7.87, 3.34], [9.76, 11.06, 11.36], [3.22, 8.2, 6.76], [5.86, 4.35, 7.49], [10.16, 4.54, 6.34], [2.93, 10.18, 4.37], [9.61, 0.9, 4.02], [2.81, 5.37, 11.65], [2.93, 2.49, 11.11], [0.33, 10.69, 0.53], [9.31, 8.14, 3.12], [7.44, 1.78, 8.2], [4.82, 7.56, 1.04], [1.52, 7.48, 4.71], [5.89, 6.16, 5.35], [4.96, 0.04, 5.11], [1.67, 1.31, 1.25], [6.66, 5.58, 9.78], [0.12, 5.01, 4.12], [4.57, 9.79, 11.46], [11.65, 8.44, 10.2], [1.87, 6.54, 9.34], [7.5, 9.35, 8.18], [7.61, 6.6, 1.14], [0.04, 2.58, 5.58], [2.35, 5.97, 2.33], [6.19, 1.48, 3.12], [0.9, 10.06, 5.92], [10.5, 3.88, 10.91], [2.64, 10.46, 1.65], [6.09, 2.77, 10.14], [0.11, 1.44, 10.65], [0.14, 6.06, 11.53], [3.45, 0.84, 3.13], [0.87, 3.81, 0.97], [3.89, 7.79, 3.71], [11.36, 0.27, 6.77], [5.9, 7.25, 7.82], [3.29, 5.29, 4.83], [8.47, 11.2, 6.39], [0.82, 8.18, 7.66], [9.95, 10.65, 2.17], [9.46, 11.7, 8.75], [2.71, 3.48, 6.67], [6.12, 11.49, 7.57], [10.96, 5.9, 8.66], [4.86, 9.59, 8.81], [8.75, 1.84, 10.62], [8.54, 5.93, 4.23], [4.22, 7.19, 10.1], [8.61, 4.05, 8.83], [1.1, 4.0, 9.77], [9.25, 6.42, 10.56], [4.56, 0.67, 9.58], [0.46, 9.21, 2.99], [11.02, 2.79, 8.32], [0.27, 10.79, 8.96], [8.06, 4.24, 0.01], [7.73, 0.29, 1.36], [1.96, 3.09, 3.73]]}}, "density": {"method": "The volume that VASP's r²SCAN gave after the learned potential's quench.", "known_error": "Against 31 measured amorphous metals it was 3% high on average, and its root-mean-square error in a change was 9%.", "g_per_cm3": 17.1}, "resistivity": {"method": "Calculated by the Kubo–Greenwood formula, in r²SCAN without spin, by our plane-wave PAW DFT code, at 500 eV on a shifted 3×3×3 mesh. The formula's delta function is broadened to a half-width of 0.1 eV at 1/e of its height. The conductivity is averaged over the axes. The structure is VASP's relaxed one, with no thermal motion, so the temperature enters only by the Fermi function. Spin–orbit coupling, localisation beyond the cell, and a real sample's impurities, voids and surfaces are left out.", "known_error": "It narrowly missed our bar on 93 measured amorphous metals with under 40% of Mn, Fe and Co. It was about 10% low on average, and the root-mean-square error of the logarithm was 26% (32% among films), against 53% for one constant. By a split made afterwards, the 71 that are based on transition metals give 21% against 28%, with 83% of clearly different pairs in the right order, where our bar is 85%. All ten that measure over 300 µΩ cm came out at 0.4 to 0.7 of that. Only one of the 93 held nitrogen, and none was a boride or phosphide of an early transition metal.", "at_300_k_microohm_cm": 148.0, "at_other_broadenings_microohm_cm": {"0.05 eV": 156.0, "0.2 eV": 147.0, "0.4 eV": 143.0}, "notes_on_the_results": {"cautions": ["Among the checked alloys that were calculated at 100 to 200 µΩ cm, one constant did as well as this method (22%), so a small difference from another such alloy may not be real."]}}, "density_of_states": {"method": "Our sums over the same levels, in r²SCAN without spin, by our plane-wave PAW DFT code, each broadened by exp(−x²/s²) with s = 0.15 eV, and counting both spins.", "known_error": "It wasn't checked against measurements. A measured Sommerfeld coefficient is larger than the bare one, by the electrons' coupling to vibrations and spins.", "at_the_fermi_level_per_ev_and_atom": 0.7}, "run_times": ["r²SCAN ground state and Kubo–Greenwood sums in our DFT code (100 atoms): 479 s on 16 vCPUs (AMD EPYC)."]}